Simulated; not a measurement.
{"series": "Wet etching by water, with 6 further water molecules: SiF₃ bound to SiH₃ through a bridge", "what_changes": "the bridge", "about": "These values are gathered from the members' own records, and the series may have further members that aren't given here. A pair of members is compared in the methods that have both. The methods disagree on it if two put it in opposite orders, each by more than any stated margin, and it's otherwise too close to tell if one is within that margin. Signs are counted likewise. A percentage is null where the mean size is within the margin. Agreement between methods doesn't show that they're right.", "quantities": [{"quantity": "the free-energy barrier at 25 °C, in kJ/mol, as the largest rise from the separate reactants, their complex or an intermediate", "methods_and_checks": ["Each cluster is a free molecule, whose name gives the bond that breaks after a dash, or as atoms 1 and 2 of its SMILES, and one step's rate isn't a film's etch rate. The functionals' values are def2-TZVPD single points by PySCF 2.15.1, in SMD water unless another continuum is named, on B3LYP-D4's structures, which a learned potential proposed, and with B3LYP-D4's vibrations. Any CCSD(T) is Psi4 1.11's DLPNO, with MP2's correction to the basis limit and ωB97M-V's solvation. The separate reactants are the cluster alone, and the etchant with its waters, each at 1 mol/L but for water, which is pure. Every method's barrier is along the path whose top is the lowest found by ωB97M-V, though it may start from a minimum beside that path, and every method's highest free energy is on that same path, which needn't be the lowest by the other methods. These calculations missed their check against measurements. ωB97M-V's barriers are 13 kJ/mol (17%) off on average for molecules in water, and order 49 of 53 clearly different pairs rightly, but its differences are about as far off as the measured ones are large. Against films' etch rates it's 27 kJ/mol (30%) off for Si, Ge and their compounds, and 44 (54%) too low for metals' oxides. It orders only 24 of 35 clear pairs of films rightly, and wrongly makes nitride faster than silica in dilute HF, and Ge slower than Si in H₂O₂."], "members": [{"member": "SiF₃–OSiH₃", "note": "Associative. Its record lists a doubt.", "ωB97M-V": 31.7, "PBE0-D3(BJ)": 27.7, "r²SCAN-D4": 28.5, "LC-ωPBE-D3(BJ)": 33.6, "ωB97M-V in C-PCM": 33.6}, {"member": "SiF₃–NHSiH₃", "note": "Associative. Its record lists a doubt.", "ωB97M-V": 25.8, "PBE0-D3(BJ)": 25.6, "r²SCAN-D4": 24.2, "LC-ωPBE-D3(BJ)": 26.8, "ωB97M-V in C-PCM": 31.9}, {"member": "SiF₃–N(SiH₃)₂", "note": "Associative. Its record lists a doubt.", "ωB97M-V": 33.4, "PBE0-D3(BJ)": 38.6, "r²SCAN-D4": 34.7, "LC-ωPBE-D3(BJ)": 36.9, "ωB97M-V in C-PCM": 36.3}], "agreement": {"margin": 4.0, "all methods": {"on_each_member's_sign": {"agree": 3, "disagree": 0}, "on_each_pair's_order": {"agree": 1, "disagree": 0, "too_close_to_tell": 2}}, "PBE0-D3(BJ) against ωB97M-V": {"on_each_member's_sign": {"agree": 3, "disagree": 0}, "on_each_pair's_order": {"agree": 1, "disagree": 0, "too_close_to_tell": 2}, "mean_difference": 0.333, "mean_absolute_difference_as_percent_of_the_mean_size": 10.3, "mean_absolute_difference_in_changes_between_members_as_percent_of_their_mean_size": 121.1}, "r²SCAN-D4 against ωB97M-V": {"on_each_member's_sign": {"agree": 3, "disagree": 0}, "on_each_pair's_order": {"agree": 2, "disagree": 0, "too_close_to_tell": 1}, "mean_difference": -1.17, "mean_absolute_difference_as_percent_of_the_mean_size": 6.7, "mean_absolute_difference_in_changes_between_members_as_percent_of_their_mean_size": 59.2}, "LC-ωPBE-D3(BJ) against ωB97M-V": {"on_each_member's_sign": {"agree": 3, "disagree": 0}, "on_each_pair's_order": {"agree": 2, "disagree": 0, "too_close_to_tell": 1}, "mean_difference": 2.13, "mean_absolute_difference_as_percent_of_the_mean_size": 7.0, "mean_absolute_difference_in_changes_between_members_as_percent_of_their_mean_size": 32.9}, "ωB97M-V in C-PCM against ωB97M-V": {"on_each_member's_sign": {"agree": 3, "disagree": 0}, "on_each_pair's_order": {"agree": 1, "disagree": 0, "too_close_to_tell": 2}, "mean_difference": 3.63, "mean_absolute_difference_as_percent_of_the_mean_size": 12.0, "mean_absolute_difference_in_changes_between_members_as_percent_of_their_mean_size": 55.3}}}, {"quantity": "the path's highest free energy above the separate reactants at 25 °C, in kJ/mol", "methods_and_checks": ["Each cluster is a free molecule, whose name gives the bond that breaks after a dash, or as atoms 1 and 2 of its SMILES, and one step's rate isn't a film's etch rate. The functionals' values are def2-TZVPD single points by PySCF 2.15.1, in SMD water unless another continuum is named, on B3LYP-D4's structures, which a learned potential proposed, and with B3LYP-D4's vibrations. Any CCSD(T) is Psi4 1.11's DLPNO, with MP2's correction to the basis limit and ωB97M-V's solvation. The separate reactants are the cluster alone, and the etchant with its waters, each at 1 mol/L but for water, which is pure. Every method's barrier is along the path whose top is the lowest found by ωB97M-V, though it may start from a minimum beside that path, and every method's highest free energy is on that same path, which needn't be the lowest by the other methods. These calculations missed their check against measurements. ωB97M-V's barriers are 13 kJ/mol (17%) off on average for molecules in water, and order 49 of 53 clearly different pairs rightly, but its differences are about as far off as the measured ones are large. Against films' etch rates it's 27 kJ/mol (30%) off for Si, Ge and their compounds, and 44 (54%) too low for metals' oxides. It orders only 24 of 35 clear pairs of films rightly, and wrongly makes nitride faster than silica in dilute HF, and Ge slower than Si in H₂O₂."], "members": [{"member": "SiF₃–OSiH₃", "ωB97M-V": 26.2, "PBE0-D3(BJ)": 27.4, "r²SCAN-D4": 21.1, "LC-ωPBE-D3(BJ)": 27.1, "ωB97M-V in C-PCM": 33.6}, {"member": "SiF₃–NHSiH₃", "ωB97M-V": 25.8, "PBE0-D3(BJ)": 25.6, "r²SCAN-D4": 24.2, "LC-ωPBE-D3(BJ)": 26.8, "ωB97M-V in C-PCM": 31.9}, {"member": "SiF₃–N(SiH₃)₂", "ωB97M-V": 33.4, "PBE0-D3(BJ)": 38.6, "r²SCAN-D4": 34.7, "LC-ωPBE-D3(BJ)": 36.9, "ωB97M-V in C-PCM": 36.3}], "agreement": {"margin": 4.0, "all methods": {"on_each_member's_sign": {"agree": 3, "disagree": 0}, "on_each_pair's_order": {"agree": 1, "disagree": 0, "too_close_to_tell": 2}}, "PBE0-D3(BJ) against ωB97M-V": {"on_each_member's_sign": {"agree": 3, "disagree": 0}, "on_each_pair's_order": {"agree": 2, "disagree": 0, "too_close_to_tell": 1}, "mean_difference": 2.07, "mean_absolute_difference_as_percent_of_the_mean_size": 7.7, "mean_absolute_difference_in_changes_between_members_as_percent_of_their_mean_size": 71.1}, "r²SCAN-D4 against ωB97M-V": {"on_each_member's_sign": {"agree": 3, "disagree": 0}, "on_each_pair's_order": {"agree": 2, "disagree": 0, "too_close_to_tell": 1}, "mean_difference": -1.8, "mean_absolute_difference_as_percent_of_the_mean_size": 9.4, "mean_absolute_difference_in_changes_between_members_as_percent_of_their_mean_size": 84.2}, "LC-ωPBE-D3(BJ) against ωB97M-V": {"on_each_member's_sign": {"agree": 3, "disagree": 0}, "on_each_pair's_order": {"agree": 2, "disagree": 0, "too_close_to_tell": 1}, "mean_difference": 1.8, "mean_absolute_difference_as_percent_of_the_mean_size": 6.3, "mean_absolute_difference_in_changes_between_members_as_percent_of_their_mean_size": 34.2}, "ωB97M-V in C-PCM against ωB97M-V": {"on_each_member's_sign": {"agree": 3, "disagree": 0}, "on_each_pair's_order": {"agree": 1, "disagree": 0, "too_close_to_tell": 2}, "mean_difference": 5.47, "mean_absolute_difference_as_percent_of_the_mean_size": 19.2, "mean_absolute_difference_in_changes_between_members_as_percent_of_their_mean_size": 59.2}}}, {"quantity": "the free energy of the whole reaction with the neutral reagent, between separate molecules with no explicit water at 25 °C, in kJ/mol", "methods_and_checks": ["Each cluster is a free molecule, whose name gives the bond that breaks after a dash, or as atoms 1 and 2 of its SMILES, and one step's rate isn't a film's etch rate. The functionals' values are def2-TZVPD single points by PySCF 2.15.1, in SMD water unless another continuum is named, on B3LYP-D4's structures, which a learned potential proposed, and with B3LYP-D4's vibrations. Any CCSD(T) is Psi4 1.11's DLPNO, with MP2's correction to the basis limit and ωB97M-V's solvation. The separate reactants are the cluster alone, and the etchant with its waters, each at 1 mol/L but for water, which is pure.", "Against eight measured equilibria, ωB97M-V's net reactions are 28 kJ/mol (109%) too favourable for the four in which HF replaces a borate's OH, and 6 (47%) off on average for the rest."], "members": [{"member": "SiF₃–OSiH₃", "ωB97M-V": 1.5, "PBE0-D3(BJ)": 1.7, "r²SCAN-D4": 0.1, "LC-ωPBE-D3(BJ)": 3.7, "CCSD(T)": 4.0, "ωB97M-V in C-PCM": 2.2}, {"member": "SiF₃–NHSiH₃", "ωB97M-V": -30.4, "PBE0-D3(BJ)": -28.5, "r²SCAN-D4": -34.3, "LC-ωPBE-D3(BJ)": -26.5, "CCSD(T)": -30.7, "ωB97M-V in C-PCM": -35.9}, {"member": "SiF₃–N(SiH₃)₂", "ωB97M-V": -38.2, "PBE0-D3(BJ)": -36.5, "r²SCAN-D4": -42.2, "LC-ωPBE-D3(BJ)": -33.6, "CCSD(T)": -39.1, "ωB97M-V in C-PCM": -42.2}], "agreement": {"margin": 4.0, "all methods": {"on_each_member's_sign": {"agree": 2, "disagree": 0, "too_close_to_tell": 1}, "on_each_pair's_order": {"agree": 3, "disagree": 0}}, "PBE0-D3(BJ) against ωB97M-V": {"on_each_member's_sign": {"agree": 2, "disagree": 0, "too_close_to_tell": 1}, "on_each_pair's_order": {"agree": 3, "disagree": 0}, "mean_difference": 1.27, "mean_absolute_difference_as_percent_of_the_mean_size": 5.4, "mean_absolute_difference_in_changes_between_members_as_percent_of_their_mean_size": 4.3}, "r²SCAN-D4 against ωB97M-V": {"on_each_member's_sign": {"agree": 2, "disagree": 0, "too_close_to_tell": 1}, "on_each_pair's_order": {"agree": 3, "disagree": 0}, "mean_difference": -3.1, "mean_absolute_difference_as_percent_of_the_mean_size": 13.3, "mean_absolute_difference_in_changes_between_members_as_percent_of_their_mean_size": 6.5}, "LC-ωPBE-D3(BJ) against ωB97M-V": {"on_each_member's_sign": {"agree": 2, "disagree": 0, "too_close_to_tell": 1}, "on_each_pair's_order": {"agree": 3, "disagree": 0}, "mean_difference": 3.57, "mean_absolute_difference_as_percent_of_the_mean_size": 15.3, "mean_absolute_difference_in_changes_between_members_as_percent_of_their_mean_size": 6.0}, "CCSD(T) against ωB97M-V": {"on_each_member's_sign": {"agree": 2, "disagree": 0, "too_close_to_tell": 1}, "on_each_pair's_order": {"agree": 3, "disagree": 0}, "mean_difference": 0.433, "mean_absolute_difference_as_percent_of_the_mean_size": 5.3, "mean_absolute_difference_in_changes_between_members_as_percent_of_their_mean_size": 8.6}, "ωB97M-V in C-PCM against ωB97M-V": {"on_each_member's_sign": {"agree": 2, "disagree": 0, "too_close_to_tell": 1}, "on_each_pair's_order": {"agree": 3, "disagree": 0}, "mean_difference": -2.93, "mean_absolute_difference_as_percent_of_the_mean_size": 14.6, "mean_absolute_difference_in_changes_between_members_as_percent_of_their_mean_size": 15.6}}}]}